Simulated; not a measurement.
{"formula": "TlIn2CrBr6", "space_group": "P2_1/c", "property": "magnetic ground state among collinear orders", "method": {"name": "r²SCAN+U+rVV10 (U = 1 eV on Cr)", "program": "dft", "known_error": "On oxides and halides with a U in our tests, it told rightly whether a magnet has a net moment or is an antiferromagnet in 158 of 184, missed measured ordered moments by 0.3 μB on average, and gave an order to 10 of 11 that really have none. Its competing phases and elements may have used any of our builds. Put on one zero, their energies agreed within 0.13 meV per atom in nine of ten, but about one magnetic run in fifty ended in another state."}, "notes": ["The moments are spins alone, and a site's is that within a sphere whose radius is about 0.4 of its atom's shortest bond.", "A label such as Br2 counts that element's sites, in the structure's order.", "The values with spin–orbit coupling rest on a further run, with no atom moved and the spins started along c. All the others leave it out.", "In our tests on five chlorides and bromides, the gap in r²SCAN with a U was up to 1.5 eV too narrow."], "caution": "Some of these results are doubtful; see the notes after them.", "values": {"magnetic_order": "ferromagnetic", "kind_of_order_is_decided_in_this_method": true, "net_moment_μB_per_formula_unit": 3.0, "magnetisation_T": 0.11, "site_moments_μB": {"Cr": 2.93, "Br2": -0.03, "Br3": -0.03}, "with_spin_orbit": {"sizes_of_spin_moments_μB": {"Cr": 2.93}, "net_spin_moment_μB_per_formula_unit": 3.0}, "without_it_on_the_same_k_points": {"sizes_of_spin_moments_μB": {"Cr": 2.93}, "net_spin_moment_μB_per_formula_unit": 3.0}, "list_of_orders": [{"order": "parallel spins", "energy_meV_per_magnetic_atom": 0}, {"order": "spins opposed in half of the Cr–Cr pairs at 6.90 Å and none at 7.27 Å", "energy_meV_per_magnetic_atom": 1.2}, {"order": "spins opposed in all of the Cr–Cr pairs at 6.90 Å and none at 7.27 Å", "energy_meV_per_magnetic_atom": 2.4}, {"order": "spins opposed in none of the Cr–Cr pairs at 6.90 Å and half at 7.27 Å", "energy_meV_per_magnetic_atom": 3.9}]}, "structure": {"cell": {"a": 6.901, "b": 8.598, "c": 11.736, "beta": 118.09}, "sites": [["Tl", "2a", 0, 0, 0], ["In", "4e", 0.1883, 0.081, 0.7463], ["Cr", "2d", 0.5, 0, 0.5], ["Br", "4e", 0.1636, 0.1468, 0.4731], ["Br", "4e", 0.28, 0.7484, 0.9167], ["Br", "4e", 0.4189, 0.0787, 0.275]], "relaxed_in": "r²SCAN+U+rVV10 (U = 1 eV on Cr)", "starting_structure": "a calculated one from the Alexandria database"}, "ground_state": {"method": "r²SCAN+U+rVV10", "program": "dft", "energy_above_hull_meV_per_atom": 59}, "notes_on_the_results": {"notes": ["By their coarse meshes of k-points, the list's energies can be several meV off.", "This is the lowest state found from 13 collinear starts. The list's distances and energies, per Cr, are from rougher runs with fewer k-points, on the structure relaxed from parallel spins. With the full k-points, and relaxed only where that promised a gain, the best other state of short period (spins opposed in all of the pairs at 6.90 Å and none at 7.27 Å) lies 2.4 meV per Cr higher. An order that turns over less often, as with two layers up and two down, or unevenly, as with one spin in four, lies closer to parallel spins, at +1.2 meV per Cr with the full k-points, but isn't counted as the best other state. The list leaves out further states, from +4.0 up."]}}